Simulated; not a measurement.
{"formula": "Cr2NiB2", "space_group": "Immm", "property": "effective masses", "method": {"name": "r²SCAN without spin–orbit coupling or phonons, as the bare bands' conductivity masses, averaged over each edge's carriers at 300 K", "program": "The DFT code and BoltzTraP2 26.3.1", "known_error": "We have no test on magnets, whose masses depend strongly on the functional."}, "notes": ["A carrier's mass is the harmonic mean over directions.", "The distance to the next band is the least at one k-point, among the states within 0.1 eV of the edge.", "The moments are held in their order, which a real crystal may have lost at 300 K. Another order, even of nearly the same energy, can halve or double a heavy mass.", "Coordinates of k are in the reciprocal axes of the conventional cell.", "The remaining notes are on the crystal's structure and ground state.", "r²SCAN puts the magnetic metals Cr, Fe and Co too low in energy beside many of their compounds, so one that has been made can seem unstable, most of all where that element is among its competing phases.", "r²SCAN can choose the wrong magnetic order, or give one to a crystal that really has none."], "caution": "Some of these results are doubtful; see the notes after them.", "values": {"electron_mass_mₑ": 2.2, "electron_masses_by_direction_mₑ": {"along a": 1.4, "along c": 2.5, "along b": 3.9}, "electron_density_of_states_mass_mₑ": 4.0, "effective_density_of_conduction_states_at_300_K_per_cm3": 2e+20, "conduction_bottom_at": "near k = (0.34, 0, 1)", "distance_to_the_next_conduction_band_of_its_spin_eV": 0.88, "hole_mass_mₑ": 2.2, "hole_masses_by_direction_mₑ": {"along c": 1.8, "along a": 1.8, "along b": 3.7}, "hole_density_of_states_mass_mₑ": 5.2, "effective_density_of_valence_states_at_300_K_per_cm3": 3e+20, "valence_top_at": "near k = (0, 0.15, 0)", "distance_to_the_next_valence_band_of_its_spin_eV": 0.6}, "structure": {"cell": {"a": 2.968, "b": 4.452, "c": 6.874}, "sites": [["Cr", "4i", 0, 0, 0.2989], ["Ni", "2b", 0, 0.5, 0.5], ["B", "4g", 0, 0.3065, 0]], "relaxed_in": "r²SCAN", "starting_structure": "a guess, made by putting other elements into another crystal's structure, and relaxing or resizing it with learned potentials"}, "ground_state": {"method": "r²SCAN", "program": "dft", "energy_above_hull_meV_per_atom": 7, "magnetic_order": "antiferromagnetic"}, "notes_on_the_results": {"notes": ["The gap of these bands, 0.29 eV, is well under HSE06's, 0.76, but HSE06 can overstate the gaps of such compounds, so either may be the nearer.", "The real crystal may be a metal, without these band edges.", "The remaining notes are on the crystal's structure and ground state.", "Learned potentials relaxed some other structures of this formula and put them higher, and DFT didn't calculate them, so one may still be lower.", "Calculated moments can open a gap as narrow as this crystal's in one that is really a metal, as r²SCAN's do in TaSe₂, though a real gap may also be wider."]}, "run_times": {"this_property": ["r²SCAN single point with band energies, 6 runs (5 atoms, 864 k-points, spin-polarised): from 19 s (bands at 2 k-points) to 33 s (bands at 320 k-points) on 4 vCPUs (AMD EPYC), summing to 2.8 min.", "BoltzTraP2, band interpolation and Boltzmann transport (5 atoms, 6 bands, 686 irreducible k-points): 28 s on 4 vCPUs (AMD EPYC).", "Together these used 13 vCPU-minutes."]}}